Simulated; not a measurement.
{"formula": "BN", "space_group": "P-6m2", "property": "spin–orbit splittings at the band edges", "method": {"name": "r²SCAN with spin–orbit coupling", "program": "dft", "known_error": "In our tests on 11 semiconductors with no atom heavier than tellurium, r²SCAN's split-off energies were typically 5% under the measured ones (in Carrier and Wei, arXiv:cond-mat/0403409), while its gaps are usually too narrow, and its spin splittings have had only one test against measurement (Sakano et al., arXiv:1205.3005)."}, "notes": ["The bands, and so the gap, were made self-consistent with spin–orbit coupling, with no atom moved.", "The remaining notes are on the crystal's structure and ground state.", "The gap in r²SCAN+rVV10 is typically 20 to 30% too narrow, by our tests."], "structure": {"cell": {"a": 2.5, "c": 6.508}, "sites": [["B", "1a", 0, 0, 0], ["B", "1d", "1/3", "2/3", 0.5], ["N", "1b", 0, 0, 0.5], ["N", "1e", "2/3", "1/3", 0]], "relaxed_in": "r²SCAN+rVV10", "starting_structure": "a calculated one from the Alexandria database"}, "values": {"r²SCAN_gap_without_the_coupling_eV": 4.9, "r²SCAN_gap_with_the_coupling_eV": 4.9, "valence_top_at": "H", "conduction_bottom_at": "M", "valence_spin_splitting_meV": 0, "conduction_spin_splitting_meV": 0, "conduction_spin_splitting_coefficient_α_eV_Å": "under 0.05"}, "measured": ["Measured: optical gap 6.04 eV (deep-UV cryogenic micro-photoluminescence of the exciton)."], "ground_state": {"method": "r²SCAN+rVV10", "program": "dft", "energy_above_hull_meV_per_atom": 0, "magnetic_order": "none"}, "notes_on_the_results": {"notes": ["Without the coupling, neither edge is a threefold level that lies clear of the other bands, so no split-off energy is given.", "Spins at the valence edge: the band's two branches lie within 1 meV of each other. The edge is a valley away from the k-points at which time reversal makes them meet, so it has no linear coefficient.", "Spins at the conduction edge: the band's two branches lie within 1 meV of each other. Near M they have no splitting that is linear in k, or one with a coefficient under 0.05 eV Å."]}, "run_times": {"this_property": ["r²SCAN single point, 2 runs (4 atoms): 4 s (324 k-points) and 5 s (1,350 k-points) on 4 vCPUs (AMD EPYC).", "r²SCAN single point with band energies, 2 runs (4 atoms, 324 k-points): 4 s (bands at 35 k-points) and 6 s (bands at 140 k-points) on 4 vCPUs (AMD EPYC).", "r²SCAN+SOC single point with band energies (4 atoms, 324 k-points, with a search for the band edges over many further k-points): 8 s on 4 vCPUs (AMD EPYC).", "Together these used 1.8 vCPU-minutes."]}}